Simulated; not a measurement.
{"formula": "Ta3BC2", "space_group": "I4/mmm", "property": "optical response and colour of a metal", "method": {"name": "r²SCAN", "program": "dft", "known_error": "In our tests on 21 metals, its reflectance near 633 nm missed the measured one by 4 percentage points in the median, but by 19 to 28 in copper, TiN and AuAl₂, and in an earlier test by 38 in VN."}, "notes": ["The spectrum is that of independent particles, without local fields or spin–orbit coupling. The free electrons' damping isn't calculated, but taken as 0.1 eV. The transitions between bands are smeared by 0.1 eV, and their lifetimes, which would smooth peaks and dips, are left out.", "A reflectance is a flat surface's at normal incidence, and the colour is that of its mirror reflection in daylight. They and ε are means over polarisations. The film is free-standing and has that mean ε, and the sunlight is AM1.5G. The sphere is far smaller than the wavelength, and a value for a range is a mean over photon energy. The dip is the lowest clear local minimum from 390 to 750 nm, and its place is only rough.", "The lowest plasmon is taken as the first energy at which ε₁ rises through zero with an ε₂ under 2, or under 5 if that zero is sharp. The strongest peak of energy loss can lie far higher. Over 8 eV ε₁ often grazes zero, so the plasmon can be many eV wide, and another zero could have counted. Its energy hasn't been tested against measurement."], "structure": {"cell": {"a": 3.18, "c": 13.533}, "sites": [["Ta", "2a", 0, 0, 0], ["Ta", "4e", 0, 0, 0.3324], ["B", "2b", 0, 0, 0.5], ["C", "4e", 0, 0, 0.1677]], "relaxed_in": "r²SCAN", "starting_structure": "a calculated one from the Alexandria database"}, "values": {"unscreened_plasma_energy_of_free_electrons_eV": 6.61, "least_unscreened_plasma_energy_over_polarisations_eV": 6.42, "polarisation_of_plasmon_and_onset": "none, as they are those of the mean ε", "lowest_plasmon_eV": 23.43, "interband_onset_eV": null, "reflectance_percent": {"450 nm": 35, "550 nm": 38, "633 nm": 34, "650 nm": 34}, "permittivity_at_633_nm": {"ε1": 3.7, "ε2": 8.7}, "dip_in_reflectance": {"wavelength_nm": 650, "reflectance_percent": 34}, "interband_ε2": {"0.5 eV": 26, "0.75 eV": 14, "1 eV": 10, "1.25 eV": 8.4, "1.5 eV": 7.7, "2 eV": 8.5, "3 eV": 9.4, "5 eV": 14}, "colour_CIELAB": {"L*": 67, "a*": -4, "b*": 2, "C*": 4}, "sunlight_absorbed_by_an_opaque_piece_percent": 44, "daylight_through_a_10_nm_film_percent": 40, "width_of_hyperbolic_range_eV": 0.0, "absorption_of_a_small_sphere_in_water_um2_per_um3": {"400 to 700 nm": 14, "700 to 1350 nm": 10}, "mean_interband_ε2_from_800_to_2500_nm": 12}, "ground_state": {"method": "r²SCAN", "program": "dft", "energy_above_hull_meV_per_atom": 54, "magnetic_order": "none"}, "notes_on_the_results": {"notes": ["The free electrons' plasma energy is 6.61 eV (6.7 across c and 6.4 along c). The mean ε₁ first rises through zero at 1.77 eV, but with an ε₂ of 7.8 that is too damped to count as a plasmon. The lowest zero that is sharp, or has little loss, is the plasmon at 23.43 eV.", "Up to 8 eV, the mean ε₂ of the transitions between bands has a local peak of 19 at 3.8 eV. It is already over 1 at 0.3 eV, the lowest energy that is looked at, so no onset is given. A clear window, in which it stays under 1 just above the plasmon, is looked for only where the plasmon lies under 5 eV.", "At 633 nm, depending on the polarisation, it reflects 32% across c and 39% along c, a contrast of 7 points.", "Between 0.5 and 5 eV, a small sphere of it in water absorbs with its most prominent peak at 1.69 eV, where its cross-section for each volume is 23 μm² per μm³ and ε is −2.7 + 6.8i for the polarisation that absorbs most. By 5 eV that cross-section has risen further, to 36. The sphere's plasmon needs ε₁ near −3.5 and a small ε₂.", "From 4.63 eV to 5.17 eV, ε₁ is negative for one polarisation and positive for another, and that is the widest of several such stretches. But to count as hyperbolic it has to be larger in size than ε₂ in both, and no such range is 0.05 eV wide. Within that stretch it comes nearest at 5.07 eV, where ε is 0.32 + 14i across c and −0.26 + 12i along c."]}, "run_times": {"this_property": ["r²SCAN single point with independent-particle optics (6 atoms, 1,125 k-points, 66 bands, k·p interpolation between the k-points): 27 s on 4 vCPUs (AMD EPYC)."]}}